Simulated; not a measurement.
{"formula": "NiWO4", "space_group": "P2/c", "property": "surface energy and band edges", "of": {"face": "(0 1 1)", "termination": "O, with Ni at 0.19 Å beneath it as cut"}, "method": {"name": "r²SCAN+U (U = 2.4 eV on Ni and 3 eV on W) on a slab, with HSE06 for the band edges that are marked so", "program": "dft", "known_error": "Magnets with a gap are untested, and on ten faces of other crystals ionisation energies were on average 0.8 eV too low in r²SCAN and 0.4 eV off in HSE06, and up to 1.7 and 1.1 too low. No slab in those tests had a U."}, "notes": ["The slab was started in the crystal's magnetic order, and no other was tried at the face.", "The band edges are the crystal's own, and leave out the face's states in the gap.", "The moments are sizes, for each element's outermost atoms, however deep those lie. Each is within a sphere whose radius is about 0.4 of its atom's shortest bond, so a change in that bond at the face changes the value by that alone.", "The cut breaks 11.6 Ni–O (2.05 to 2.06 Å) and 5.8 W–O (2.12 Å) bonds per nm², for the two new faces together.", "With a U, the d or f electrons at a face may have several states, and no other was sought.", "The slab is bare and stoichiometric. A learned potential (PET-OMat) chose its cut and starting positions, from which r²SCAN+U relaxed it, with its middle held. A reconstruction may have been missed.", "The values leave out spin–orbit coupling.", "The remaining notes are on the crystal's structure and ground state.", "In our tests on oxides of divalent Mn or Ni, the gap in r²SCAN with a U was mostly too narrow, by up to 1.8 eV.", "r²SCAN+U can choose the wrong magnetic order, or give one to a crystal that really has none."], "structure": {"cell": {"a": 4.611, "b": 5.674, "c": 4.918, "beta": 89.97}, "sites": [["Ni", "2e", 0, 0.1581, 0.25], ["W", "2f", 0.5, 0.6799, 0.25], ["O", "4g", 0.2421, 0.1227, 0.5967], ["O", "4g", 0.2809, 0.392, 0.068]], "relaxed_in": "r²SCAN+U (U = 2.4 eV on Ni and 3 eV on W)", "starting_structure": "a measured one from the Crystallography Open Database", "slab": {"atoms": 120, "thickness_A": 18.6, "surface_cell": {"a": 7.51, "b": 9.22, "gamma": 90.0}}}, "values": {"surface_energy_J_per_m2": 1.0, "ionisation_energy_eV": 6.66, "electron_affinity_eV": 3.52, "ionisation_energy_hse06_eV": 7.3, "electron_affinity_hse06_eV": 3.31, "gap_at_face_eV": 2.89, "empty_surface_states_below_conduction_bottom_eV": 0.25, "tensile_surface_stress_averaged_over_directions_N_per_m": 0.5, "outer_atoms_move_out_from_slab_middle_A": {"O": -0.09}, "moment_within_spheres_of_topmost_atoms_μB": {"Ni": 1.63}, "their_moment_within_spheres_in_the_crystal_μB": {"Ni": 1.7}}, "ground_state": {"method": "r²SCAN+U", "program": "dft", "energy_above_hull_meV_per_atom": 0, "magnetic_order": "antiferromagnetic"}, "run_times": {"this_property": ["The learned potential PET-OMat, first guess at the structure, which DFT may not use (24 atoms): 15 s on 4 vCPUs (Intel Xeon).", "The learned potential PET-OMat, screening and relaxations of candidate slabs, 4 runs: from 90 s (at most 96 atoms, 1 face) to 9.0 min (at most 200 atoms, 4 faces) on 16 vCPUs, summing to 20 min.", "r²SCAN+U relaxation in a fixed cell, 5 runs (spin-polarised, cell with vacuum): from 2.7 min (72 atoms, 8 k-points, 4 steps) to 43 min (120 atoms, 6 k-points, 6 steps) on 16 vCPUs, summing to 94 min.", "r²SCAN+U relaxation in a fixed cell (120 atoms, 8 k-points, spin-polarised, cell with vacuum, 6 steps): 16 min on 32 vCPUs (AMD EPYC).", "r²SCAN+U single point, 11 runs (spin-polarised): from 14 s (24 atoms, 63 k-points) to 36 min (120 atoms, 9 k-points, cell with vacuum) on 16 vCPUs, summing to 64 min.", "r²SCAN+U single point (120 atoms, 10 k-points, spin-polarised, cell with vacuum): 8.6 min on 32 vCPUs (Intel Xeon).", "r²SCAN+U single point with band energies, 2 runs (spin-polarised, cell with vacuum): 9.4 min (72 atoms, 15 k-points, bands at 22 k-points) and 43 min (120 atoms, 9 k-points, bands at 17 k-points) on 16 vCPUs (Intel Xeon).", "r²SCAN+U single point with band energies, 2 runs (24 atoms, bands at 1 k-point, spin-polarised): 45 s (24 k-points) and 51 s (36 k-points) on 4 vCPUs (Intel Xeon).", "r²SCAN+U single point with band energies (120 atoms, 10 k-points, bands at 22 k-points, spin-polarised, cell with vacuum): 9.4 min on 32 vCPUs (AMD EPYC).", "HSE06 single point with band energies (24 atoms, 24 k-points, bands at 7 k-points, spin-polarised): 8.8 min on 16 vCPUs (Intel Xeon).", "HSE06 single point, 2 runs (spin-polarised, cell with vacuum): 36 min (48 atoms, 6 k-points) and 2.0 h (72 atoms, 3 k-points) on 16 vCPUs.", "HSE06 single point (72 atoms, 4 k-points, spin-polarised, cell with vacuum): 75 min on 32 vCPUs (AMD EPYC).", "Together these used 164 vCPU-hours.", "These runs were for 3 cuts of its faces together."]}}